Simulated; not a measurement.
{"series": "H₂S splitting across the bonds of amorphous SiO₂ with one OH group to six Si", "what_changes": "the bond", "about": "These values are gathered from the members' own records, and the series may have further members that aren't given here. A pair of members is compared in the methods that have both. The methods disagree on it if two put it in opposite orders, each by more than any stated margin, and it's otherwise too close to tell if one is within that margin. Signs are counted likewise. A percentage is null where the mean size is within the margin. Agreement between methods doesn't show that they're right.", "quantities": [{"quantity": "the lowest top over the free gas, in eV", "methods_and_checks": ["Plane-wave PAW DFT in VASP 6.6.1, at Γ, in periodic amorphous cells with no surface, which a learned potential quenched or annealed and DFT relaxed. The learned potential PET-MAD searched the bonds, and r²SCAN+rVV10 repeated a few. The other methods are single points at its structures. A molecule H–Y splits across a bond M–X, to give M–Y and X–H. It reacts, with no second one to help it, and energies have no zero-point term. A top is a path's highest saddle, and its barrier counts from the lowest minimum found before it, inside the film. A lowest value is among the few bonds that DFT repeated, and a typical one is a mean over about three near the potential's median. Energies over the free gas include the strain of making room in a cell of fixed volume, which a surface would spare, and which can outweigh the bonds' own energies in a dense film or for a large molecule. At a metal, Y usually ends among several cations, of which M is only one and needn't be the nearest, so a film's different bonds can give much the same products. In a silicate X may have no second Si, so that the reaction there cuts no bridge between two Si. These reactions missed our thin check against measurements: the lowest energies of reaction were about 1.1 eV (530%) too low, the measured ones lay between our lowest and typical ones, and one of three orders was wrong. In small molecules all four functionals put such tops about 0.2 eV (15%) under CCSD(T)'s, so their agreement doesn't bound the error. A typical value is also unsure by about 0.2 eV (11 to 27%), from the choice of bonds. In films with a metal, a harder search moved values by up to 0.4 eV (about half their size), and a large molecule's typical ones by far more."], "members": [{"member": "Si–O", "r²SCAN+rVV10": 0.95, "r²SCAN": 1.26, "rev-vdW-DF2": 0.89, "PBE0-D3(BJ)": 0.95}, {"member": "Si–OH", "r²SCAN+rVV10": 1.23, "r²SCAN": 1.57, "rev-vdW-DF2": 1.2, "PBE0-D3(BJ)": 1.24}], "agreement": {"margin": 0.1, "all methods": {"on_each_member's_sign": {"agree": 2, "disagree": 0}, "on_each_pair's_order": {"agree": 1, "disagree": 0}}, "r²SCAN against r²SCAN+rVV10": {"on_each_member's_sign": {"agree": 2, "disagree": 0}, "on_each_pair's_order": {"agree": 1, "disagree": 0}, "mean_difference": 0.325, "mean_absolute_difference_as_percent_of_the_mean_size": 29.8, "mean_absolute_difference_in_changes_between_members_as_percent_of_their_mean_size": 10.7}, "rev-vdW-DF2 against r²SCAN+rVV10": {"on_each_member's_sign": {"agree": 2, "disagree": 0}, "on_each_pair's_order": {"agree": 1, "disagree": 0}, "mean_difference": -0.045, "mean_absolute_difference_as_percent_of_the_mean_size": 4.1, "mean_absolute_difference_in_changes_between_members_as_percent_of_their_mean_size": 10.7}, "PBE0-D3(BJ) against r²SCAN+rVV10": {"on_each_member's_sign": {"agree": 2, "disagree": 0}, "on_each_pair's_order": {"agree": 1, "disagree": 0}, "mean_difference": 0.005, "mean_absolute_difference_as_percent_of_the_mean_size": 0.5, "mean_absolute_difference_in_changes_between_members_as_percent_of_their_mean_size": 3.6}}}, {"quantity": "the barrier at the bond with the lowest top, in eV", "methods_and_checks": ["Plane-wave PAW DFT in VASP 6.6.1, at Γ, in periodic amorphous cells with no surface, which a learned potential quenched or annealed and DFT relaxed. The learned potential PET-MAD searched the bonds, and r²SCAN+rVV10 repeated a few. The other methods are single points at its structures. A molecule H–Y splits across a bond M–X, to give M–Y and X–H. It reacts, with no second one to help it, and energies have no zero-point term. A top is a path's highest saddle, and its barrier counts from the lowest minimum found before it, inside the film. A lowest value is among the few bonds that DFT repeated, and a typical one is a mean over about three near the potential's median. Energies over the free gas include the strain of making room in a cell of fixed volume, which a surface would spare, and which can outweigh the bonds' own energies in a dense film or for a large molecule. At a metal, Y usually ends among several cations, of which M is only one and needn't be the nearest, so a film's different bonds can give much the same products. In a silicate X may have no second Si, so that the reaction there cuts no bridge between two Si. These reactions missed our thin check against measurements: the lowest energies of reaction were about 1.1 eV (530%) too low, the measured ones lay between our lowest and typical ones, and one of three orders was wrong. In small molecules all four functionals put such tops about 0.2 eV (15%) under CCSD(T)'s, so their agreement doesn't bound the error. A typical value is also unsure by about 0.2 eV (11 to 27%), from the choice of bonds. In films with a metal, a harder search moved values by up to 0.4 eV (about half their size), and a large molecule's typical ones by far more."], "members": [{"member": "Si–O", "r²SCAN+rVV10": 1.38, "r²SCAN": 1.37, "rev-vdW-DF2": 1.22, "PBE0-D3(BJ)": 1.38}, {"member": "Si–OH", "r²SCAN+rVV10": 1.66, "r²SCAN": 1.68, "rev-vdW-DF2": 1.53, "PBE0-D3(BJ)": 1.67}], "agreement": {"margin": 0.1, "all methods": {"on_each_member's_sign": {"agree": 2, "disagree": 0}, "on_each_pair's_order": {"agree": 1, "disagree": 0}}, "r²SCAN against r²SCAN+rVV10": {"on_each_member's_sign": {"agree": 2, "disagree": 0}, "on_each_pair's_order": {"agree": 1, "disagree": 0}, "mean_difference": 0.005, "mean_absolute_difference_as_percent_of_the_mean_size": 1.0, "mean_absolute_difference_in_changes_between_members_as_percent_of_their_mean_size": 10.7}, "rev-vdW-DF2 against r²SCAN+rVV10": {"on_each_member's_sign": {"agree": 2, "disagree": 0}, "on_each_pair's_order": {"agree": 1, "disagree": 0}, "mean_difference": -0.145, "mean_absolute_difference_as_percent_of_the_mean_size": 9.5, "mean_absolute_difference_in_changes_between_members_as_percent_of_their_mean_size": 10.7}, "PBE0-D3(BJ) against r²SCAN+rVV10": {"on_each_member's_sign": {"agree": 2, "disagree": 0}, "on_each_pair's_order": {"agree": 1, "disagree": 0}, "mean_difference": 0.005, "mean_absolute_difference_as_percent_of_the_mean_size": 0.3, "mean_absolute_difference_in_changes_between_members_as_percent_of_their_mean_size": 3.6}}}, {"quantity": "the lowest energy of reaction, in eV", "methods_and_checks": ["Plane-wave PAW DFT in VASP 6.6.1, at Γ, in periodic amorphous cells with no surface, which a learned potential quenched or annealed and DFT relaxed. The learned potential PET-MAD searched the bonds, and r²SCAN+rVV10 repeated a few. The other methods are single points at its structures. A molecule H–Y splits across a bond M–X, to give M–Y and X–H. It reacts, with no second one to help it, and energies have no zero-point term. A top is a path's highest saddle, and its barrier counts from the lowest minimum found before it, inside the film. A lowest value is among the few bonds that DFT repeated, and a typical one is a mean over about three near the potential's median. Energies over the free gas include the strain of making room in a cell of fixed volume, which a surface would spare, and which can outweigh the bonds' own energies in a dense film or for a large molecule. At a metal, Y usually ends among several cations, of which M is only one and needn't be the nearest, so a film's different bonds can give much the same products. In a silicate X may have no second Si, so that the reaction there cuts no bridge between two Si. These reactions missed our thin check against measurements: the lowest energies of reaction were about 1.1 eV (530%) too low, the measured ones lay between our lowest and typical ones, and one of three orders was wrong. In small molecules all four functionals put such tops about 0.2 eV (15%) under CCSD(T)'s, so their agreement doesn't bound the error. A typical value is also unsure by about 0.2 eV (11 to 27%), from the choice of bonds. In films with a metal, a harder search moved values by up to 0.4 eV (about half their size), and a large molecule's typical ones by far more."], "members": [{"member": "Si–O", "r²SCAN+rVV10": 0.14, "r²SCAN": 0.47, "rev-vdW-DF2": 0.04, "PBE0-D3(BJ)": 0.1}, {"member": "Si–OH", "r²SCAN+rVV10": 0.53, "r²SCAN": 0.65, "rev-vdW-DF2": 0.45, "PBE0-D3(BJ)": 0.4}], "agreement": {"margin": 0.1, "all methods": {"on_each_member's_sign": {"agree": 1, "disagree": 0, "too_close_to_tell": 1}, "on_each_pair's_order": {"agree": 1, "disagree": 0}}, "r²SCAN against r²SCAN+rVV10": {"on_each_member's_sign": {"agree": 2, "disagree": 0}, "on_each_pair's_order": {"agree": 1, "disagree": 0}, "mean_difference": 0.225, "mean_absolute_difference_as_percent_of_the_mean_size": 67.2, "mean_absolute_difference_in_changes_between_members_as_percent_of_their_mean_size": 53.8}, "rev-vdW-DF2 against r²SCAN+rVV10": {"on_each_member's_sign": {"agree": 1, "disagree": 0, "too_close_to_tell": 1}, "on_each_pair's_order": {"agree": 1, "disagree": 0}, "mean_difference": -0.09, "mean_absolute_difference_as_percent_of_the_mean_size": 26.9, "mean_absolute_difference_in_changes_between_members_as_percent_of_their_mean_size": 5.1}, "PBE0-D3(BJ) against r²SCAN+rVV10": {"on_each_member's_sign": {"agree": 1, "disagree": 0, "too_close_to_tell": 1}, "on_each_pair's_order": {"agree": 1, "disagree": 0}, "mean_difference": -0.085, "mean_absolute_difference_as_percent_of_the_mean_size": 25.4, "mean_absolute_difference_in_changes_between_members_as_percent_of_their_mean_size": 23.1}}}, {"quantity": "a typical top over the free gas, in eV", "methods_and_checks": ["Plane-wave PAW DFT in VASP 6.6.1, at Γ, in periodic amorphous cells with no surface, which a learned potential quenched or annealed and DFT relaxed. The learned potential PET-MAD searched the bonds, and r²SCAN+rVV10 repeated a few. The other methods are single points at its structures. A molecule H–Y splits across a bond M–X, to give M–Y and X–H. It reacts, with no second one to help it, and energies have no zero-point term. A top is a path's highest saddle, and its barrier counts from the lowest minimum found before it, inside the film. A lowest value is among the few bonds that DFT repeated, and a typical one is a mean over about three near the potential's median. Energies over the free gas include the strain of making room in a cell of fixed volume, which a surface would spare, and which can outweigh the bonds' own energies in a dense film or for a large molecule. At a metal, Y usually ends among several cations, of which M is only one and needn't be the nearest, so a film's different bonds can give much the same products. In a silicate X may have no second Si, so that the reaction there cuts no bridge between two Si. These reactions missed our thin check against measurements: the lowest energies of reaction were about 1.1 eV (530%) too low, the measured ones lay between our lowest and typical ones, and one of three orders was wrong. In small molecules all four functionals put such tops about 0.2 eV (15%) under CCSD(T)'s, so their agreement doesn't bound the error. A typical value is also unsure by about 0.2 eV (11 to 27%), from the choice of bonds. In films with a metal, a harder search moved values by up to 0.4 eV (about half their size), and a large molecule's typical ones by far more."], "members": [{"member": "Si–O", "note": "It's over 3 bonds. M and X stay bonded at 1 of them.", "r²SCAN+rVV10": 2.21, "r²SCAN": 2.57, "rev-vdW-DF2": 2.09, "PBE0-D3(BJ)": 2.21}, {"member": "Si–OH", "note": "It's over 3 bonds. A doubt at one of them: The path's stretches weren't all joined by saddles' own descents, so it may have a further hump.", "r²SCAN+rVV10": 1.5, "r²SCAN": 1.84, "rev-vdW-DF2": 1.35, "PBE0-D3(BJ)": 1.5}], "agreement": {"margin": 0.1, "all methods": {"on_each_member's_sign": {"agree": 2, "disagree": 0}, "on_each_pair's_order": {"agree": 1, "disagree": 0}}, "r²SCAN against r²SCAN+rVV10": {"on_each_member's_sign": {"agree": 2, "disagree": 0}, "on_each_pair's_order": {"agree": 1, "disagree": 0}, "mean_difference": 0.35, "mean_absolute_difference_as_percent_of_the_mean_size": 18.9, "mean_absolute_difference_in_changes_between_members_as_percent_of_their_mean_size": 2.8}, "rev-vdW-DF2 against r²SCAN+rVV10": {"on_each_member's_sign": {"agree": 2, "disagree": 0}, "on_each_pair's_order": {"agree": 1, "disagree": 0}, "mean_difference": -0.135, "mean_absolute_difference_as_percent_of_the_mean_size": 7.3, "mean_absolute_difference_in_changes_between_members_as_percent_of_their_mean_size": 4.2}, "PBE0-D3(BJ) against r²SCAN+rVV10": {"on_each_member's_sign": {"agree": 2, "disagree": 0}, "on_each_pair's_order": {"agree": 1, "disagree": 0}, "mean_difference": 0.0, "mean_absolute_difference_as_percent_of_the_mean_size": 0.0, "mean_absolute_difference_in_changes_between_members_as_percent_of_their_mean_size": 0.0}}}, {"quantity": "a typical barrier, in eV", "methods_and_checks": ["Plane-wave PAW DFT in VASP 6.6.1, at Γ, in periodic amorphous cells with no surface, which a learned potential quenched or annealed and DFT relaxed. The learned potential PET-MAD searched the bonds, and r²SCAN+rVV10 repeated a few. The other methods are single points at its structures. A molecule H–Y splits across a bond M–X, to give M–Y and X–H. It reacts, with no second one to help it, and energies have no zero-point term. A top is a path's highest saddle, and its barrier counts from the lowest minimum found before it, inside the film. A lowest value is among the few bonds that DFT repeated, and a typical one is a mean over about three near the potential's median. Energies over the free gas include the strain of making room in a cell of fixed volume, which a surface would spare, and which can outweigh the bonds' own energies in a dense film or for a large molecule. At a metal, Y usually ends among several cations, of which M is only one and needn't be the nearest, so a film's different bonds can give much the same products. In a silicate X may have no second Si, so that the reaction there cuts no bridge between two Si. These reactions missed our thin check against measurements: the lowest energies of reaction were about 1.1 eV (530%) too low, the measured ones lay between our lowest and typical ones, and one of three orders was wrong. In small molecules all four functionals put such tops about 0.2 eV (15%) under CCSD(T)'s, so their agreement doesn't bound the error. A typical value is also unsure by about 0.2 eV (11 to 27%), from the choice of bonds. In films with a metal, a harder search moved values by up to 0.4 eV (about half their size), and a large molecule's typical ones by far more."], "members": [{"member": "Si–O", "note": "It's over 3 bonds. M and X stay bonded at 1 of them.", "r²SCAN+rVV10": 2.36, "r²SCAN": 2.38, "rev-vdW-DF2": 2.17, "PBE0-D3(BJ)": 2.35}, {"member": "Si–OH", "note": "It's over 3 bonds. A doubt at one of them: The path's stretches weren't all joined by saddles' own descents, so it may have a further hump.", "r²SCAN+rVV10": 1.92, "r²SCAN": 1.94, "rev-vdW-DF2": 1.7, "PBE0-D3(BJ)": 1.92}], "agreement": {"margin": 0.1, "all methods": {"on_each_member's_sign": {"agree": 2, "disagree": 0}, "on_each_pair's_order": {"agree": 1, "disagree": 0}}, "r²SCAN against r²SCAN+rVV10": {"on_each_member's_sign": {"agree": 2, "disagree": 0}, "on_each_pair's_order": {"agree": 1, "disagree": 0}, "mean_difference": 0.02, "mean_absolute_difference_as_percent_of_the_mean_size": 0.9, "mean_absolute_difference_in_changes_between_members_as_percent_of_their_mean_size": 0.0}, "rev-vdW-DF2 against r²SCAN+rVV10": {"on_each_member's_sign": {"agree": 2, "disagree": 0}, "on_each_pair's_order": {"agree": 1, "disagree": 0}, "mean_difference": -0.205, "mean_absolute_difference_as_percent_of_the_mean_size": 9.6, "mean_absolute_difference_in_changes_between_members_as_percent_of_their_mean_size": 6.8}, "PBE0-D3(BJ) against r²SCAN+rVV10": {"on_each_member's_sign": {"agree": 2, "disagree": 0}, "on_each_pair's_order": {"agree": 1, "disagree": 0}, "mean_difference": -0.005, "mean_absolute_difference_as_percent_of_the_mean_size": 0.2, "mean_absolute_difference_in_changes_between_members_as_percent_of_their_mean_size": 2.3}}}, {"quantity": "a typical energy of reaction, in eV", "methods_and_checks": ["Plane-wave PAW DFT in VASP 6.6.1, at Γ, in periodic amorphous cells with no surface, which a learned potential quenched or annealed and DFT relaxed. The learned potential PET-MAD searched the bonds, and r²SCAN+rVV10 repeated a few. The other methods are single points at its structures. A molecule H–Y splits across a bond M–X, to give M–Y and X–H. It reacts, with no second one to help it, and energies have no zero-point term. A top is a path's highest saddle, and its barrier counts from the lowest minimum found before it, inside the film. A lowest value is among the few bonds that DFT repeated, and a typical one is a mean over about three near the potential's median. Energies over the free gas include the strain of making room in a cell of fixed volume, which a surface would spare, and which can outweigh the bonds' own energies in a dense film or for a large molecule. At a metal, Y usually ends among several cations, of which M is only one and needn't be the nearest, so a film's different bonds can give much the same products. In a silicate X may have no second Si, so that the reaction there cuts no bridge between two Si. These reactions missed our thin check against measurements: the lowest energies of reaction were about 1.1 eV (530%) too low, the measured ones lay between our lowest and typical ones, and one of three orders was wrong. In small molecules all four functionals put such tops about 0.2 eV (15%) under CCSD(T)'s, so their agreement doesn't bound the error. A typical value is also unsure by about 0.2 eV (11 to 27%), from the choice of bonds. In films with a metal, a harder search moved values by up to 0.4 eV (about half their size), and a large molecule's typical ones by far more."], "members": [{"member": "Si–O", "note": "It's over 3 bonds. M and X stay bonded at 1 of them.", "r²SCAN+rVV10": 1.5, "r²SCAN": 1.85, "rev-vdW-DF2": 1.44, "PBE0-D3(BJ)": 1.45}, {"member": "Si–OH", "note": "It's over 3 bonds.", "r²SCAN+rVV10": 0.72, "r²SCAN": 0.85, "rev-vdW-DF2": 0.59, "PBE0-D3(BJ)": 0.57}], "agreement": {"margin": 0.1, "all methods": {"on_each_member's_sign": {"agree": 2, "disagree": 0}, "on_each_pair's_order": {"agree": 1, "disagree": 0}}, "r²SCAN against r²SCAN+rVV10": {"on_each_member's_sign": {"agree": 2, "disagree": 0}, "on_each_pair's_order": {"agree": 1, "disagree": 0}, "mean_difference": 0.24, "mean_absolute_difference_as_percent_of_the_mean_size": 21.6, "mean_absolute_difference_in_changes_between_members_as_percent_of_their_mean_size": 28.2}, "rev-vdW-DF2 against r²SCAN+rVV10": {"on_each_member's_sign": {"agree": 2, "disagree": 0}, "on_each_pair's_order": {"agree": 1, "disagree": 0}, "mean_difference": -0.095, "mean_absolute_difference_as_percent_of_the_mean_size": 8.6, "mean_absolute_difference_in_changes_between_members_as_percent_of_their_mean_size": 9.0}, "PBE0-D3(BJ) against r²SCAN+rVV10": {"on_each_member's_sign": {"agree": 2, "disagree": 0}, "on_each_pair's_order": {"agree": 1, "disagree": 0}, "mean_difference": -0.1, "mean_absolute_difference_as_percent_of_the_mean_size": 9.0, "mean_absolute_difference_in_changes_between_members_as_percent_of_their_mean_size": 12.8}}}]}